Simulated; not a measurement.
{"formula": "CaAu2Ge2", "space_group": "I4/mmm", "property": "surface energy and work function", "of": {"face": "(1 0 3)", "termination": "Au, with Ge at 0.28 Å beneath it as cut"}, "method": {"name": "r²SCAN on a slab", "program": "dft", "known_error": "In our r²SCAN tests, work functions were 0.2 eV too low on average and up to 0.7 (37 faces of 16 crystals), and five elements' mean surface energies within 21% of measurement; compounds' are untested."}, "notes": ["The surface stress is rough: in our test on one face of a metal, it went from 0.8 to 1.9 N/m with the mesh and the thickness.", "The slab is bare and stoichiometric. A learned potential (PET-OMat) chose its cut and starting positions, from which r²SCAN relaxed it, with its middle held. A reconstruction may have been missed, and no other thickness was tried.", "The values leave out spin–orbit coupling."], "caution": "Some of these results are doubtful; see the notes after them.", "structure": {"cell": {"a": 4.456, "c": 10.295}, "sites": [["Ca", "2a", 0, 0, 0], ["Au", "4d", 0, 0.5, 0.25], ["Ge", "4e", 0, 0, 0.3818]], "relaxed_in": "r²SCAN", "starting_structure": "a measured one from the Crystallography Open Database", "slab": {"atoms": 30, "thickness_A": 16.3, "surface_cell": {"a": 4.46, "b": 8.73, "gamma": 104.8}}}, "values": {"surface_energy_J_per_m2": 0.59, "work_function_eV": 4.22, "tensile_surface_stress_averaged_over_directions_N_per_m": 1.1, "outer_atoms_move_out_from_slab_middle_A": {"Au": -0.45}}, "ground_state": {"method": "r²SCAN", "program": "dft", "energy_above_hull_meV_per_atom": 40, "magnetic_order": "none"}, "notes_on_the_results": {"notes": ["Relaxing moves Au atoms by up to 1.1 Å, so the values are of a face that has rearranged, and may no longer end as it was cut.", "The cut breaks 16.0 Ca–Au (3.40 Å), 10.6 Ca–Ge (3.38 Å), 5.3 Au–Au (3.15 Å), 5.3 Au–Ge (2.61 Å) and 2.7 Ge–Ge (2.43 Å) bonds per nm², for the two new faces together."]}, "run_times": {"this_property": ["The learned potential PET-OMat, first guess at the structure, which DFT may not use (5 atoms): 8 s on 4 vCPUs (AMD EPYC).", "The learned potential PET-OMat, screening and relaxations of candidate slabs, 3 runs (at most 112 atoms): from 58 s (1 face) to 5.4 min (12 faces) on 16 vCPUs (AMD EPYC), summing to 7.8 min.", "r²SCAN relaxation in a fixed cell, 4 runs (cell with vacuum): from 50 s (30 atoms, 36 k-points, 5 steps) to 2.0 min (30 atoms, 45 k-points, 8 steps) on 16 vCPUs (AMD EPYC), summing to 4.9 min.", "r²SCAN single point, 6 runs: from 26 s (10 atoms, 1,040 k-points) to 78 s (30 atoms, 91 k-points, cell with vacuum) on 16 vCPUs (AMD EPYC), summing to 4.9 min.", "r²SCAN single point, 2 runs (5 atoms): 47 s (2,704 k-points) and 66 s (2,184 k-points) on 4 vCPUs (AMD EPYC).", "Together these used 4.8 vCPU-hours.", "These runs were for 4 cuts of its faces together."]}}